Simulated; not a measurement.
{"formula": "MoRu5", "space_group": "Cm", "property": "Mössbauer parameters", "of": {"nucleus": "99Ru"}, "method": {"name": "r²SCAN", "program": "dft", "known_error": "In our tests its isomer shifts missed 11 measured ones by 0.06 mm/s on average, of a range of 1.9."}, "notes": ["The parameters are for atoms at rest. Velocities are for the γ ray of 89.4 keV. The coupling is eQVzz, for the excited level's tabulated quadrupole moment Q of +231 mb (Stone, IAEA, INDC(NDS)-0833, 2021). A site's number counts its element's sites in the structure's order.", "The isomer shift is against Ru metal, from the density at the nucleus by a straight line that is fitted to the measured shifts of 11 sites. Four of those are complex ions, which we calculated in salts of our own choice. We haven't compared this nucleus's calculated couplings with measured ones."], "values": {"sites": {"Ru1": {"isomer_shift_mm_per_s": 0.02, "quadrupole_coupling_mm_per_s": -0.17, "Vzz_1e21_V_per_m2": -2.25, "asymmetry": 0.48, "Vzz_axis": "towards a neighbouring Mo"}, "Ru2": {"isomer_shift_mm_per_s": 0.06, "quadrupole_coupling_mm_per_s": 0.15, "Vzz_1e21_V_per_m2": 1.89, "asymmetry": 0.68, "Vzz_axis": "along b (towards a neighbouring Ru)"}, "Ru3": {"isomer_shift_mm_per_s": 0.04, "quadrupole_coupling_mm_per_s": -0.1, "Vzz_1e21_V_per_m2": -1.33, "asymmetry": 0.27, "Vzz_axis": "at 47° to its shortest bond (to Ru)"}, "Ru4": {"isomer_shift_mm_per_s": 0.05, "quadrupole_coupling_mm_per_s": -0.08, "Vzz_1e21_V_per_m2": -0.97, "asymmetry": 0.79, "Vzz_axis": "at 48° to its shortest bond (to Ru)"}, "Ru5": {"isomer_shift_mm_per_s": 0.05, "quadrupole_coupling_mm_per_s": -0.14, "Vzz_1e21_V_per_m2": -1.87, "asymmetry": 0.05, "Vzz_axis": "at 19° to its shortest bond (to Mo)"}}, "mean_isomer_shift_mm_per_s": 0.04}, "structure": {"cell": {"a": 9.806, "b": 2.722, "c": 6.395, "beta": 103.61}, "sites": [["Mo", "2a", 0, 0, 0], ["Ru", "2a", 0.0546, 0, 0.6121], ["Ru", "2a", 0.3319, 0, 0.6672], ["Ru", "2a", 0.3874, 0, 0.2811], ["Ru", "2a", 0.668, 0, 0.3378], ["Ru", "2a", 0.7243, 0, 0.9467]], "relaxed_in": "r²SCAN", "starting_structure": "a calculated one from the Alexandria database"}, "ground_state": {"method": "r²SCAN", "program": "dft", "energy_above_hull_meV_per_atom": 29, "magnetic_order": "none"}, "notes_on_the_results": {"notes": ["By Löwdin's projections, Ru1's d orbitals hold 7.20 electrons, and dxy + dx²−y² − (dxz + dyz)/2 − dz² is −0.06, with z along the axis of Vzz; Ru2's d orbitals hold 7.20 electrons, and dxy + dx²−y² − (dxz + dyz)/2 − dz² is +0.04, with z along the axis of Vzz; Ru5's d orbitals hold 7.20 electrons, and dxy + dx²−y² − (dxz + dyz)/2 − dz² is −0.06, with z along the axis of Vzz. These counts move charge from anions to cations, so they compare only between sites with like neighbours, and to about 0.03 electron. A positive imbalance makes Vzz more positive, but uneven p orbitals, which aren't counted, often outweigh it."]}, "run_times": {"this_property": ["r²SCAN single point with electric field gradients, 2 runs (6 atoms): 25 s (2,450 k-points) and 63 s (5,400 k-points) on 16 vCPUs (AMD EPYC).", "r²SCAN single point (6 atoms, 1,152 k-points): 63 s on 4 vCPUs (AMD EPYC).", "Together these used 28 vCPU-minutes."]}}